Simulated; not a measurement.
{"formula": "Ca2ScSbO6", "space_group": "P2_1/c", "property": "band gap", "method": {"name": "HSE06, without phonons or spin–orbit coupling, but for the values that name the coupling", "program": "dft"}, "notes": ["The change that spin–orbit coupling makes to the gap is from HSE06 made self-consistent with it.", "Coordinates of k are in the reciprocal axes of the conventional cell."], "structure": {"cell": {"a": 5.49, "b": 5.643, "c": 9.582, "beta": 124.95}, "sites": [["Ca", "4e", 0.2624, 0.05, 0.7497], ["Sc", "2a", 0, 0, 0], ["Sb", "2d", 0.5, 0, 0.5], ["O", "4e", 0.1616, 0.0329, 0.2574], ["O", "4e", 0.2581, 0.6972, 0.049], ["O", "4e", 0.3583, 0.2109, 0.0518]], "relaxed_in": "r²SCAN", "starting_structure": "a calculated one from the Materials Project"}, "values": {"band_gap_eV": 5.79, "gap_type": "indirect", "valence_top_at": "zone-boundary point k = (0.5, 0, 0)", "conduction_bottom_at": "Γ", "least_direct_gap_eV": 5.98, "least_direct_gap_at": "Γ", "band_gap_with_spin_orbit_eV": 5.79, "least_direct_gap_with_spin_orbit_eV": 5.98}, "ground_state": {"method": "r²SCAN", "program": "dft", "energy_above_hull_meV_per_atom": 0, "band_gap_eV": 4.6, "band_gap_with_spin_orbit_eV": 4.6, "magnetic_order": "none"}, "notes_on_the_results": {"on_the_method": {"known_error": "In our tests on crystals other than halides to which it gave 4 to 6 eV, HSE06 missed 14 measured band gaps by 0.4 eV on average, nearly always too narrow, and 28 edges of absorption by as much, either way."}}, "run_times": {"this_property": ["HSE06 single point with band energies, 2 runs (20 atoms, bands at 1 k-point): 39 s (18 k-points) and 53 s (24 k-points) on 16 vCPUs.", "HSE06+SOC single point with band energies (20 atoms, 18 k-points, bands at 1 k-point): 5.0 min on 16 vCPUs (AMD EPYC).", "Together these used 1.7 vCPU-hours."]}}